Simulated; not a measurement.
{"formula": "Sr3CaF8", "space_group": "I4/mmm", "property": "Bader charges", "method": {"name": "r²SCAN, with Bader's analysis of the density", "program": "our DFT code", "known_error": "In our tests on over 100 crystals, our DFT code's and VASP's mean charges of an element differed by 0.01 e in the median, and by about 0.3 e at most, in perchlorates, where our DFT code's match a calculation with all the electrons."}, "notes": ["A Bader charge is not an oxidation state: in a salt it's usually smaller, and in an alloy it also counts how the atoms share the space.", "Our own script averages the atoms' charges, and gives any maximum of the density on a bond between two like atoms of a non-metal or metalloid to those atoms.", "The remaining notes are on the crystal's structure and ground state.", "The gap of a halide in r²SCAN is typically 25 to 35% too narrow, by our tests."], "values": {"mean_charges_e": {"Sr": 1.72, "Ca": 1.71, "F": -0.86}, "mean_basin_volumes_Å3": {"Sr": 16.2, "Ca": 11.8, "F": 15.5}}, "structure": {"cell": {"a": 5.707, "c": 11.401}, "sites": [["Sr", "2a", 0, 0, 0], ["Sr", "4d", 0, 0.5, 0.25], ["Ca", "2b", 0, 0, 0.5], ["F", "16m", 0.243, 0.243, 0.3781]], "relaxed_in": "r²SCAN", "starting_structure": "a calculated one from the Alexandria database"}, "ground_state": {"method": "r²SCAN", "program": "our DFT code", "energy_above_hull_meV_per_atom": 10, "magnetic_order": "none"}, "run_times": {"this_property": ["Our DFT code, r²SCAN single point with Bader charges (12 atoms, 200 k-points): 6 s on 4 vCPUs (AMD EPYC)."]}}